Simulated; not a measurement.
{"formula": "C12H14N2O5", "space_group": "P-1", "property": "Bader charges", "method": {"name": "r²SCAN+rVV10, with Bader's analysis of the density", "program": "our DFT code", "known_error": "In our tests on over 100 crystals, our DFT code's and VASP's mean charges of an element differed by 0.01 e in the median, and by about 0.3 e at most, in perchlorates, where our DFT code's match a calculation with all the electrons."}, "notes": ["Sites are numbered by element in the order of the structure's list, and are given only where an element's atoms differ by 0.05 e or more.", "A Bader charge is not an oxidation state: in a salt it's usually smaller, and in an alloy it also counts how the atoms share the space.", "Our own script averages the atoms' charges, and gives any maximum of the density on a bond between two like atoms of a non-metal or metalloid to those atoms.", "The remaining notes are on the crystal's structure and ground state.", "The gap in r²SCAN+rVV10 is typically 20 to 30% too narrow, by our tests."], "values": {"mean_charges_e": {"C": 0.49, "H": 0.22, "O": -1.26, "N": -1.34}, "charges_of_unlike_sites_e": {"C1": 0.33, "C2": 1.79, "C3": 0.01, "C4": 0.37, "C5": -0.04, "C6": -0.03, "C7": 1.09, "C8": 0.37, "C9": -0.03, "C10": 0.31, "C11": 0.0, "C12": 1.74, "H1": 0.61, "H2": 0.11, "H3": 0.11, "H4": 0.09, "H5": 0.62, "H6": 0.1, "H7": 0.1, "H8": 0.13, "H9": 0.66, "H10": 0.15, "H11": 0.08, "H12": 0.13, "H13": 0.11, "H14": 0.1}, "mean_basin_volumes_Å3": {"C": 8.7, "H": 4.8, "O": 17.4, "N": 10.8}}, "structure": {"cell": {"a": 8.005, "b": 8.739, "c": 9.494, "alpha": 88.34, "beta": 72.91, "gamma": 65.9}, "sites": [["C", "2i", 0.0038, 0.2299, 0.306], ["C", "2i", 0.0622, 0.3762, 0.2684], ["C", "2i", 0.1369, 0.1034, 0.5837], ["C", "2i", 0.2148, 0.0262, 0.4397], ["C", "2i", 0.2308, 0.02, 0.6836], ["C", "2i", 0.2732, 0.961, 0.0476], ["C", "2i", 0.2857, 0.9579, 0.1989], ["C", "2i", 0.3789, 0.8737, 0.3976], ["C", "2i", 0.3959, 0.8673, 0.6412], ["C", "2i", 0.434, 0.3203, 0.8374], ["C", "2i", 0.474, 0.7904, 0.4968], ["C", "2i", 0.498, 0.5405, 0.1675], ["H", "2i", -0.0129, 0.6279, 0.1238], ["H", "2i", 0.0122, 0.2231, 0.6177], ["H", "2i", 0.0569, 0.7882, 0.7776], ["H", "2i", 0.1092, 0.7366, 0.5876], ["H", "2i", 0.1418, 0.6465, 0.9901], ["H", "2i", 0.183, 0.8979, 0.0377], ["H", "2i", 0.1738, 0.078, 0.7967], ["H", "2i", 0.2084, 0.0905, 0.0215], ["H", "2i", 0.2826, 0.4768, 0.2272], ["H", "2i", 0.3123, 0.364, 0.7935], ["H", "2i", 0.4146, 0.8916, 0.9673], ["H", "2i", 0.3802, 0.3017, 0.9535], ["H", "2i", 0.3954, 0.3252, 0.5373], ["H", "2i", 0.4658, 0.8073, 0.7222], ["O", "2i", 0.003, 0.6899, 0.0374], ["O", "2i", 0.0709, 0.4807, 0.7111], ["O", "2i", 0.2411, 0.3386, 0.2176], ["O", "2i", 0.3179, 0.5819, 0.2386], ["O", "2i", 0.3868, 0.6, 0.8946], ["N", "2i", 0.1611, 0.0735, 0.3132], ["N", "2i", 0.4194, 0.8366, 0.2468]], "relaxed_in": "r²SCAN+rVV10", "starting_structure": "a measured one from the Crystallography Open Database"}, "ground_state": {"method": "r²SCAN+rVV10", "program": "our DFT code", "energy_above_hull_meV_per_atom": 157, "magnetic_order": "none"}, "notes_on_the_results": {"notes": ["The basins leave out 3% of the cell, where the density is under 0.001 electrons per bohr³."]}, "run_times": {"this_property": ["Our DFT code, r²SCAN+rVV10 single point with Bader charges (66 atoms, 80 k-points): 59 s on 16 vCPUs (Intel Xeon)."]}}